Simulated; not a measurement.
{"conductor": "RuAl (CsCl type)", "grain_boundary": "asymmetric 45.0° boundary (4 -4 1)/(-1 -14 10) (Σ99)", "series": ["Asymmetric high-angle grain boundaries in RuAl (CsCl type)", "The asymmetric 45.0° boundary (4 -4 1)/(-1 -14 10) (Σ99) in cubic conductors"], "method_of_the_energies": "Plane-wave PAW DFT in our DFT code, at 0 K, without vibrations or spin–orbit coupling. The periodic cell has 344 atoms, and two boundaries about 15 Å apart, which an inversion makes alike. r²SCAN relaxed its atoms (to 0.015 eV/Å, on a coarser mesh, and without the program's test for saddles) and its third vector. The energies are single points on a mesh of 14 k-points in the whole zone, in a single layer along the normal, with a Gaussian smearing of 0.15 eV extrapolated to none, and with the search for lower electronic states on. Those in PBEsol and RPBE are on r²SCAN's structures, scaled evenly to each method's own bulk volume. The plane waves fade out smoothly around 450 eV in r²SCAN, 450 eV in PBEsol and 450 eV in RPBE. The boundary's energy is the excess over the perfect crystal, on the same k-points in the plane, so that much of their error cancels.", "method_of_the_resistance": "Landauer transmission at zero bias between two semi-infinite perfect crystals, from plane-wave PAW DFT in our DFT code, in r²SCAN, PBEsol and LAK (the meta-GGA of Lebeda, Aschebrock and Kümmel), all on one structure. The junction's potential comes from a slab of 521 atoms, with about 15 Å or more of each crystal, k-points that span 38 Å or more, a Gaussian smearing of 0.1 eV and no search for lower electronic states. Each crystal's potential comes from a bulk run of its own. The plane waves fade out smoothly around 450 eV in r²SCAN, 360 eV in PBEsol and 570 eV in LAK. The conductance per area, G, is averaged over the electrons' energies at 300 K, with the atoms at rest, and is summed over 34 inequivalent k-points in r²SCAN, on a fixed mesh of 8×8. With G₁ and G₂ the perfect crystals' ballistic conductances, the specific resistance is 1/G − (1/G₁ + 1/G₂)/2, a formula that takes the arriving electrons' directions to be randomised. 1 fΩ m² is 10⁻¹⁵ Ω m². The junction is one boundary of the periodic cell, cut midway to the next on each side, and not relaxed again. The program's second, refined self-consistent run was left out.", "structure_found_by": "Learned potentials only proposed the structures. 4 independent searches, and one more from their best, made 8,279 trials on the learned NEP89 and PET-MAD-XS, many with annealing, that varied the grains' slide and the boundary's number of atoms, and exchanged unlike atoms, at the crystal's own composition. The learned PET-MAD ranked the best, and another learned potential annealed the lowest again. r²SCAN relaxed 12 candidates, and this is the lowest that ended soundly, as the relaxation's mesh ranked them. No larger repeat was tried, and the search kept the boundary to a layer about 10 Å thick.", "tests": "These tests began from our usual meshes, which have a single layer of k-points along the normal. We tested one randomly drawn high-angle boundary in each of nine conductors, in r²SCAN. Grains about 1.7 times as thick changed the energy by at most 3%. Outside MoSi2, they changed the resistance by 4% in Cu and by under 2% in the rest. In six, 18 Å of each crystal in place of 11, and a finer sum over k-points, each changed the resistance by under 1%. MoSi2's changed by 7% with a longer slab and by 2% with a finer sum. Searches twice as long, from other seeds, changed the energy by at most 1.9% for eight boundaries in elemental metals and eight in compounds, but two of their resistances by 5 and 9%. For one boundary each in CoAl, RhAl, IrAl, NiSi and NiSi2, 22 Å of each crystal in place of 15 changed the resistance by at most 0.4%, though a crystal's potential had strayed by up to 0.5 eV. On 15 ordered grain boundaries in 11 conductors, 25 Å of each crystal in the slab changed the resistance by at most 0.5%. As a second code, SIESTA with TBtrans repeated 21 of our smaller general boundaries and faults in PBEsol, on the same structures and by the same formula. Of those, 9 had guests, and all were drawn at random. Our DFT code's whole resistance differed from SIESTA's by a median 0.9%, and by at most 19%.", "lab_check": "We found no usable measurement of the resistance of a boundary or fault in such a compound. On elemental metals' clean boundaries this method missed its lab check, as in earlier studies, since real polycrystals resisted up to several times as much. These energies haven't been compared with measurements.", "geometry": {"chosen": "At random, from the boundaries with unlike planes on the two sides that fit a small periodic cell, are turned by over 15° and lie over 10° from a symmetric one, leaving out those near Σ3 to Σ11. It stands for a general boundary, but isn't a draw from a real film's.", "lower grain": {"plane": "(4 -4 1)", "along_x": "[0 -1 -4]"}, "upper grain": {"plane": "(-1 -14 10)", "along_x": "[-2 -2 -3]"}, "disorientation_deg": 45.0, "that_smallest_equivalent_rotation's_axis_from_the_boundary's_normal_deg": 90, "sigma": 99, "largest_strain_of_either_grain_in_the_plane_percent": 0.0, "r²SCAN_lattice_constants_A": [2.983, 2.983, 2.983]}, "energy_J_m2": {"r²SCAN": 1.79, "PBEsol": 1.79, "RPBE": 1.59}, "resistance": {"r²SCAN": {"specific_resistance_fOhm_m2": 1.41, "conductance_per_fOhm_m2": 0.4654, "perfect_crystal's_ballistic_conductance_per_fOhm_m2": 1.36, "percent_of_channels_reflected": 65.8, "percent_that_must_reflect_for_want_of_a_channel_at_the_same_wavevector_of_this_cell": 5.0, "change_in_the_resistance_on_every_other_k_point_percent": -1.2}, "PBEsol": {"specific_resistance_fOhm_m2": 1.34, "conductance_per_fOhm_m2": 0.4835, "perfect_crystal's_ballistic_conductance_per_fOhm_m2": {"lower grain": 1.37, "upper grain": 1.36}, "percent_of_channels_reflected": {"lower grain": 64.7, "upper grain": 64.4}, "percent_that_must_reflect_for_want_of_a_channel_at_the_same_wavevector_of_this_cell": {"lower grain": 5.0, "upper grain": 4.0}, "change_in_the_resistance_on_every_other_k_point_percent": -0.9}, "LAK": {"specific_resistance_fOhm_m2": 1.51, "conductance_per_fOhm_m2": 0.4448, "perfect_crystal's_ballistic_conductance_per_fOhm_m2": 1.36, "percent_of_channels_reflected": 67.3, "percent_that_must_reflect_for_want_of_a_channel_at_the_same_wavevector_of_this_cell": 5.0, "change_in_the_resistance_on_every_other_k_point_percent": -0.8}}, "its_range_across_methods_as_percent_of_their_mean": 12.5, "resistivity_that_one_such_boundary_across_a_line_every_10_nm_would_add_uOhm_cm": {"r²SCAN": 14.1, "PBEsol": 13.4, "LAK": 15.1}, "resistance_over_that_of_a_wall_that_scatters_every_electron_at_random": {"r²SCAN": 1.9, "PBEsol": 1.8, "LAK": 2.1}, "copper_by_the_same_methods": {"of": "the same boundary", "specific_resistance_fOhm_m2": {"r²SCAN": 0.194, "PBEsol": 0.194, "LAK": 0.2}, "this_one's_over_that": {"r²SCAN": 7.3, "PBEsol": 6.9, "LAK": 7.5}}, "another_form_of_this_boundary": {"about": "In r²SCAN, the next form, as the relaxation's mesh ranked them.", "energy_J_m2": 1.8, "specific_resistance_fOhm_m2": 1.46}, "the_boundary": {"about": "In r²SCAN, against the perfect crystal with as many atoms. An atom is disturbed if its dozen or so nearest neighbours lie, as a root mean square, over 0.26 Å from their places on either side, where one of the wrong element counts as missing.", "repeat's_area_A2": 153.3, "excess_volume_A3_per_A2": 0.37, "disturbed_atoms_per_nm2": 36.5, "thickness_of_their_layer_A": 5.5, "change_in_pairs_within_2.78_A_per_nm2": {"Al–Al": 7.2, "Al–Ru": -35.2, "Ru–Ru": 10.4}, "shortest_distances_A": {"Al–Al": {"here": 2.52, "in_the_bulk": 2.98}, "Al–Ru": {"here": 2.32, "in_the_bulk": 2.58}, "Ru–Ru": {"here": 2.36, "in_the_bulk": 2.98}}, "roomiest_hole's_distance_to_its_atoms_A": {"here": 2.23, "in_the_bulk": 1.67}}, "structure": {"repeat_in_the_plane_A": [[12.2994, 0.0, 0.0], [-2.1705, 12.4684, 0.0]], "lower_crystal": {"fills_the_heights_below_A": -0.13, "vectors_A": [[-0.7235, 4.1561, 0.0], [-12.2994, 0.0, 0.0], [-2.894, -0.5038, 0.5193]], "atoms_A": [["Ru", 7.958, -1.826, -0.26], ["Al", 6.15, 0.0, 0.0]]}, "atoms_between_A": [["Al", 5.419, 4.157, -0.014], ["Al", 6.15, 0.0, 0.0], ["Al", 4.71, 8.311, 0.014], ["Ru", 3.626, 5.983, 0.235], ["Ru", 4.356, 1.831, 0.25], ["Ru", 2.903, 10.139, 0.26], ["Al", 1.116, 11.973, 0.507], ["Al", 2.551, 3.653, 0.516], ["Al", 1.82, 7.814, 0.542], ["Ru", 0.728, 5.473, 0.759], ["Ru", 1.459, 1.322, 0.775], ["Ru", 0.002, 9.642, 0.786], ["Al", -0.35, 3.143, 1.04], ["Al", -1.077, 7.309, 1.053], ["Al", -1.824, 11.46, 1.055], ["Ru", 10.13, 4.965, 1.263], ["Ru", 10.854, 0.82, 1.275], ["Ru", 9.402, 9.13, 1.298], ["Al", 8.327, 6.8, 1.543], ["Al", 9.033, 2.635, 1.56], ["Al", 7.587, 10.953, 1.57], ["Ru", 7.215, 4.463, 1.795], ["Ru", 7.939, 0.302, 1.835], ["Ru", 6.496, 8.622, 1.842], ["Al", 5.381, 6.289, 2.095], ["Al", 6.155, 2.143, 2.102], ["Al", 4.687, 10.445, 2.108], ["Ru", 2.922, 12.291, 2.359], ["Ru", 4.354, 3.964, 2.366], ["Ru", 3.623, 8.128, 2.374], ["Al", 2.561, 5.799, 2.531], ["Al", 3.292, 1.648, 2.578], ["Al", 1.834, 9.958, 2.584], ["Ru", 0.018, 11.788, 2.82], ["Ru", 1.466, 3.474, 2.866], ["Ru", 0.734, 7.62, 2.88], ["Al", -0.368, 5.285, 3.05], ["Al", 0.347, 1.125, 3.112], ["Al", -1.113, 9.454, 3.146], ["Ru", 10.141, 7.112, 3.363], ["Ru", 10.859, 2.967, 3.368], ["Ru", 9.39, 11.261, 3.396], ["Al", 9.028, 4.78, 3.534], ["Al", 9.749, 0.622, 3.559], ["Al", 8.304, 8.941, 3.625], ["Ru", 7.214, 6.593, 3.83], ["Ru", 7.963, 2.461, 3.924], ["Ru", 6.479, 10.757, 3.929], ["Al", 6.146, 4.275, 4.188], ["Al", 5.381, 8.401, 4.233], ["Al", 6.874, 0.131, 4.233], ["Ru", 5.098, 1.976, 4.483], ["Ru", 4.269, 6.084, 4.489], ["Ru", 3.621, 10.264, 4.49], ["Al", 1.883, 12.12, 4.645], ["Al", 2.539, 7.953, 4.72], ["Al", 3.292, 3.77, 4.731], ["Ru", 1.434, 5.599, 4.867], ["Ru", 2.208, 1.457, 4.88], ["Ru", 0.75, 9.817, 4.896], ["Al", -1.088, 11.598, 5.09], ["Al", 0.313, 3.204, 5.156], ["Al", -0.398, 7.499, 5.169], ["Ru", 10.822, 5.114, 5.446], ["Ru", 11.439, 0.88, 5.482], ["Al", 9.031, 6.926, 5.567], ["Ru", 9.999, 9.24, 5.613], ["Al", 8.214, 11.031, 5.672], ["Al", 9.84, 2.818, 5.673], ["Ru", 8.107, 4.62, 5.935], ["Ru", 7.205, 8.648, 6.011], ["Al", 6.16, 6.28, 6.018], ["Ru", 8.733, 0.573, 6.046], ["Al", 5.383, 10.447, 6.225], ["Al", 6.867, 2.357, 6.253], ["Al", 4.038, 1.835, 6.747], ["Ru", 3.744, 12.437, 6.763], ["Al", 2.556, 10.144, 6.792], ["Ru", 4.219, 8.159, 6.848], ["Al", 3.157, 5.852, 6.855], ["Al", 1.051, 1.072, 6.927], ["Ru", 5.087, 4.125, 6.933], ["Al", -0.361, 9.843, 6.968], ["Ru", 0.885, 12.026, 6.987], ["Ru", 2.022, 3.528, 7.016], ["Ru", 1.301, 7.76, 7.04], ["Ru", 0.311, 5.402, 7.049], ["Ru", 10.295, 4.627, 8.019], ["Ru", 8.771, 7.191, 8.043], ["Ru", 5.962, 12.124, 8.135], ["Ru", 7.302, 9.996, 8.138], ["Al", 6.337, 7.61, 8.149], ["Al", 9.204, 2.251, 8.199], ["Al", 7.592, 4.796, 8.202], ["Al", 8.671, 12.21, 8.247], ["Ru", 11.789, 2.051, 8.47], ["Al", 9.841, 9.473, 8.487], ["Al", -0.967, 6.948, 8.663], ["Ru", -1.173, 11.763, 8.737], ["Ru", 0.306, 9.149, 9.078], ["Al", 0.578, 4.183, 9.115], ["Al", 2.08, 1.697, 9.163], ["Ru", 4.599, 1.359, 9.178], ["Ru", 3.177, 4.054, 9.184], ["Ru", 1.666, 6.515, 9.185], ["Al", 2.825, 8.84, 9.284], ["Al", 1.379, 11.501, 9.353], ["Ru", 3.916, 11.252, 9.379], ["Al", 4.209, 6.382, 9.552], ["Al", 5.611, 3.702, 9.71], ["Ru", 5.222, 8.77, 9.866], ["Al", 7.034, 1.161, 9.953], ["Ru", 6.688, 6.074, 10.045], ["Ru", 8.157, 3.458, 10.162], ["Ru", 9.573, 0.851, 10.223], ["Al", 7.82, 8.426, 10.253], ["Al", 9.253, 5.793, 10.307], ["Al", 6.385, 10.959, 10.329], ["Ru", 8.905, 10.747, 10.456], ["Al", 10.687, 3.197, 10.528], ["Ru", 10.329, 8.114, 10.616], ["Al", 12.13, 0.596, 10.687], ["Ru", -0.548, 5.516, 10.829], ["Al", -0.896, 10.455, 10.97], ["Ru", 0.936, 2.868, 11.078], ["Al", 0.562, 7.781, 11.18], ["Ru", 2.391, 0.294, 11.195], ["Al", 2.037, 5.181, 11.352], ["Ru", 1.688, 10.124, 11.368], ["Al", 3.495, 2.627, 11.391], ["Al", 4.928, 0.018, 11.53], ["Ru", 3.09, 7.56, 11.53], ["Ru", 4.557, 4.966, 11.693], ["Al", 4.17, 9.924, 11.844], ["Ru", 5.978, 2.358, 11.861], ["Al", 5.597, 7.318, 11.998], ["Ru", 5.242, 12.239, 12.08], ["Al", 7.07, 4.675, 12.178], ["Ru", 6.725, 9.595, 12.309], ["Al", 8.527, 2.073, 12.313], ["Ru", 8.16, 7.017, 12.381], ["Al", 7.806, 11.966, 12.471], ["Ru", 9.612, 4.425, 12.539], ["Al", 9.263, 9.352, 12.632], ["Ru", 11.051, 1.813, 12.708], ["Al", 10.681, 6.749, 12.82], ["Ru", -1.976, 11.692, 12.907], ["Al", -0.174, 4.144, 13.007], ["Ru", -0.517, 9.066, 13.101], ["Al", 1.292, 1.513, 13.202], ["Ru", 0.925, 6.45, 13.297], ["Al", 0.558, 11.389, 13.349], ["Ru", 2.382, 3.837, 13.461], ["Al", 2.011, 8.787, 13.55], ["Ru", 3.826, 1.25, 13.587], ["Al", 3.454, 6.188, 13.7], ["Ru", 3.077, 11.15, 13.79], ["Al", 4.908, 3.588, 13.868], ["Ru", 4.534, 8.529, 13.981], ["Al", 6.341, 1.005, 14.056], ["Ru", 5.985, 5.922, 14.142], ["Al", 5.608, 10.866, 14.239], ["Ru", 7.442, 3.313, 14.304], ["Al", 7.085, 8.228, 14.407], ["Ru", 8.882, 0.713, 14.47], ["Al", 8.529, 5.641, 14.548], ["Ru", 8.155, 10.587, 14.646], ["Al", 9.973, 3.041, 14.715], ["Ru", 9.606, 7.986, 14.815], ["Al", 11.401, 0.465, 14.898], ["Ru", 11.053, 5.372, 14.994], ["Al", -1.612, 10.321, 15.066], ["Ru", 0.202, 2.774, 15.165], ["Al", -0.161, 7.706, 15.259]], "upper_crystal": {"fills_the_heights_above_A": 15.303, "vectors_A": [[-12.2994, 0.0, 0.0], [2.1705, -12.4684, 0.0], [1.447, -2.6028, 0.1731]], "atoms_A": [["Ru", 2.371, 7.433, 15.692], ["Al", -0.161, 7.706, 15.259]]}}, "run_times": ["r²SCAN relaxation of the bulk, in our DFT code (2 atoms): 8 s on 16 vCPUs (AMD EPYC).", "search for the boundary's low forms, on the learned potentials NEP89, PET-MAD-XS and PET-MAD, 5 runs: 8,732 to 8,837 s each on 32 vCPUs (AMD EPYC, Intel Xeon).", "anneals by molecular dynamics, and relaxations with a learned potential, and not DFT, 3 runs (344 to 354 atoms): 696 to 875 s each on one shared H100.", "r²SCAN relaxation of a form of the boundary, in our DFT code, 12 runs (344 to 360 atoms): 168 to 602 s each on 32 vCPUs (AMD EPYC, AMD EPYC 9755, Intel Xeon).", "r²SCAN single points of the grains' perfect crystals, in our DFT code, 2 runs (2 atoms): 11 to 58 s each on 16 vCPUs (Intel Xeon 6975P-C).", "r²SCAN single point of the bicrystal, in our DFT code, 2 runs (344 to 348 atoms): 1,982 to 6,805 s each on 32 vCPUs (AMD EPYC, Intel Xeon).", "PBEsol relaxation of the bulk, in our DFT code (2 atoms): 6 s on 16 vCPUs (AMD EPYC).", "PBEsol single point of the bicrystal, in our DFT code (344 atoms): 1,718 s on 32 vCPUs (Intel Xeon).", "PBEsol single points of the grains' perfect crystals, in our DFT code (2 atoms): 37 s on 16 vCPUs (Intel Xeon 6975P-C).", "RPBE relaxation of the bulk, in our DFT code (2 atoms): 6 s on 16 vCPUs (AMD EPYC).", "RPBE single point of the bicrystal, in our DFT code (344 atoms): 1,417 s on 32 vCPUs (AMD EPYC 9755).", "RPBE single points of the grains' perfect crystals, in our DFT code (2 atoms): 29 s on 16 vCPUs (AMD EPYC).", "r²SCAN transmission in our DFT code, 2 runs (521 to 523 atoms): 597 to 612 s each on one H100.", "PBEsol transmission in our DFT code (521 atoms): 324 s on one H100.", "LAK transmission in our DFT code (521 atoms): 1,131 s on one H100."]}